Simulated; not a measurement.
{"formula": "Sn3GeO8", "space_group": "Immm", "property": "point defect", "of": {"defect": "O vacancy", "site": ["O", "8m", 0.2675, 0, 0.1874]}, "method": {"name": "HSE06 supercell at one k-point, with the atoms relaxed from where r²SCAN left them after a search in PBEsol, and corrected for its size, with r²SCAN's changes of energy in a larger supercell of 252 atoms", "program": "VASP 6.6.1, with our DFT code for the band gap and the permittivities, and pydefect 0.10.1 for the correction", "known_error": "Seven anion vacancies' levels were 0.5 eV from measured ones on average; those tests had no larger supercell and no relaxation in the hybrid."}, "notes": ["An element's sites are numbered in the order in which the structure lists them.", "The remaining notes are on the crystal's structure and ground state.", "The gap of an oxide of Zn, Cd, In or tetravalent Sn in r²SCAN is often half the real one."], "caution": "Some of these results are doubtful; see the notes after them.", "values": {"host_band_gap_eV": 2.89, "stable_charges": null, "transition_levels": [{"charges": "+2/0", "above_valence_band_eV": null, "below_conduction_band_eV": null}]}, "structure": {"cell": {"a": 6.239, "b": 6.609, "c": 6.627}, "sites": [["Sn", "2a", 0, 0, 0], ["Sn", "4f", 0.2494, 0.5, 0], ["Ge", "2b", 0, 0.5, 0.5], ["O", "4g", 0, 0.3028, 0], ["O", "4h", 0, 0.2028, 0.5], ["O", "8m", 0.2675, 0, 0.1874]], "relaxed_in": "r²SCAN", "starting_structure": "an ordered model of a disordered alloy, made by putting other elements into a structure from the Materials Project or the Crystallography Open Database and relaxing it with the learned potential PET-OMat"}, "ground_state": {"method": "r²SCAN", "program": "our DFT code", "energy_above_hull_meV_per_atom": 35, "magnetic_order": "none"}, "notes_on_the_results": {"notes": ["Charges from +2 to 0 were calculated, in a supercell of 96 atoms whose images lie 11.2 Å apart. There, at one mean-value k-point, away from Γ, VASP relaxed 19 defect structures with PBEsol, and then, with r²SCAN, the best at each charge that the defect held. A relaxation stops, often at its first step in the second functional, once it is predicted to gain under 4 meV more in the first or 8 meV in the second, and that gain is counted. One that runs out of steps may have up to 50 meV left. The size correction (after Kumagai and Oba) uses a static permittivity of 10.2 to 13.8 by axis. Each of three sites of O had its own search through the charges. The numbers here are for the site O3, on which the defect costs least in r²SCAN, to within 0.1 eV, in mid-gap.", "VASP then relaxed the perfect cell and three of the defect's structures in HSE06, on the same lattice. The perfect cell's atoms moved by up to 0.01 Å, which gained 0.01 eV, and the defect's structures were given the same moves beforehand. The valence-band top is the perfect cell's highest level, moved by r²SCAN's step from its k-point to the true top. The gap of 2.89 eV is HSE06's by our DFT code on r²SCAN's structure, plus the 0.02 eV by which relaxing widened it at the cell's k-point. These values leave out spin–orbit coupling, which hardly changes the ground state's gap.", "With r²SCAN, VASP also relaxed the states that are stable or nearly so in a larger supercell, of 252 atoms whose images lie 14.6 Å apart, and corrected them likewise. That changed their energies by −0.08 eV at +2 and −0.02 eV at 0. HSE06 wasn't run in that cell, and its energies at those charges are given the same changes.", "As the Fermi level rises through the gap, the defect's charge seems to go from +2 to 0. (+2/0) isn't settled: at a charge of +1, the search for a trapped electron found only one that has at most a quarter of its orbital on any one atom, and whose depth this method can't give. Such a carrier can still be a small polaron that one atom shares with its neighbours. By r²SCAN or r²SCAN+rVV10, with the self-interaction taken out, most that we examined had over two thirds of their orbital on seven atoms. Whatever that state's energy, the charges +2 and 0 cross 2.59 eV above the valence-band top and 0.30 eV below the conduction-band bottom. The charge of 0 may not be stable at all, since the state at a charge of +1 may lie lower. No negative state was found to be stable in the gap.", "Counting from the valence-band top, the study from r²SCAN's energies, in HSE06's gap of 2.87 eV on r²SCAN's structure, has (+2/0) unsettled at 2.50 eV. Not all of that study's levels are settled.", "At a charge of +2, its nearest Ge (at first 1.91 Å away) moves about 0.3 Å outwards, and its 2 nearest Sn (at first 2.08 Å away) move about 0.25 Å outwards. At a charge of 0, its nearest Ge (at first 1.91 Å away) moves about 0.25 Å outwards, and its 2 nearest Sn (at first 2.08 Å away) move about 0.2 Å inwards.", "The defect's own relaxation in HSE06 gained 0.02 eV at +2 and 0.02 eV at 0.", "No run was made at a negative charge, since the search stops where PBEsol shows no level of the defect's own for more electrons, so such a state isn't ruled out.", "The levels on the other sites are only for information, and are from r²SCAN's energies in the first supercell, counted from HSE06's valence-band top. On O2 it costs 0.35 eV more in mid-gap, and has (+2/+1) at 2.06 eV; (+1/0) at 2.09 eV. On O1 it costs 0.68 eV more in mid-gap, and has (+2/+1) at 1.95 eV; (+1/0) at 2.06 eV.", "These further numbers aren't settled. A state at a charge of +1 isn't counted, since a carrier is held only weakly or loosely, and a distortion that wasn't calculated might trap it. If it is counted, then by HSE06's own states, at +2, +1 and 0, the metastable (+2/+1) lies 0.16 eV below the conduction-band bottom, and the uncounted state at a charge of +1 misses being stable by 0.14 eV.", "HSE06 often makes so wide a gap too narrow, by a few tenths of an eV or, in the widest, by over 2 eV, so levels may lie further from one edge or both than is given, and one just inside the true gap may be missed."]}, "run_times": {"this_property": ["Our DFT code, r²SCAN single point (12 atoms, 4×4×4 k-mesh): 4 s on 4 vCPUs (AMD EPYC).", "Our DFT code, HSE06 single point (12 atoms, 4×4×4 k-mesh): 16 s on 16 vCPUs (AMD EPYC).", "Our DFT code, r²SCAN single point with band energies (12 atoms, 5×5×5 k-mesh, bands at 4 k-points): 7 s on 4 vCPUs (AMD EPYC).", "Our DFT code, r²SCAN DFPT Γ-point phonons, permittivity and Born charges with their ground state (12 atoms, 108 k-points, further k-points of its own for the field's response): 29 s on 16 vCPUs (AMD EPYC).", "pydefect, finite-size charge corrections, 27 runs: 2 to 5 s each on 4 vCPUs, summing to 76 s.", "Its runs, timed or not, include those on the perfect crystal, and the semilocal search for the defect's structures."]}}